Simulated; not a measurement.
{"property": "capture of carriers at a defect's level", "host": "silicon", "formula": "Si", "space_group": "Fd-3m", "defect": "an interstitial Si", "symbol": "Si_i", "level": "(+1/0)", "method": "Every value is calculated by DFT, and not measured, in our plane-wave PAW DFT code. Each is under its method's name: the screened hybrid HSE06; DD-r²SCAN, which is r²SCAN with a share of 1/ε∞ = 0.089 of unscreened exact exchange; the middle-range hybrid HISS; or plain r²SCAN, whose gap is too narrow. The cell has 216 sites, on r²SCAN's lattice, with a shifted 2×2×2 k-mesh and smooth cutoffs centred on 300 eV (HSE06, DD-r²SCAN, HISS and r²SCAN). Each charge's start came from a search of many sites, shapes and spins in r²SCAN and HSE06, on an earlier build. HSE06 relaxed those starts. To find two states that a downhill path joins, one charge's structure is then given the other charge and relaxed. Each method relaxed both states at those spins, and followed each along the line through the minima, with closed shells kept unpolarised. Lower electronic states were searched for at both minima's structures, and not at the other points. The points take a looser SCF tolerance than the default, which moved a test's energy by under 0.2 meV. Where the carrier leaves its orbital on the defect, the difference of the two curves is extended as a straight line. Levels have Kumagai and Oba's correction (Phys. Rev. B 89, 195205), and count from that method's own band edges. Cross-sections follow Alkauskas, Yan and Van de Walle (Phys. Rev. B 90, 075202), on each method's anharmonic curves. All take HSE06's electron–phonon coupling with the bands within 26 meV of the edge, uncorrected for the cell's charge, and a point charge's Sommerfeld factor at HSE06's harmonic mean mass. That analysis is by our own code. There is no spin–orbit coupling, dispersion term, vibrational entropy or narrowing of the gap by vibrations.", "lab_check": {"result": "This kind missed most of the marks that were set before it was compared with measurements. Only its levels passed. The figures are HSE06's, mostly for Si, Ge and GaN, and no gate oxide or silicon nitride was checked.", "levels": "Passed in HSE06 and DD-r²SCAN, and missed in the other two. 55 of 57 were found, and missed by 0.13 eV on average (10% of the gap), and by up to 0.67. DD-r²SCAN's missed by 0.13, HISS's by 0.18 and r²SCAN's by 0.28. Differences within a host missed by 0.14 eV, which is 90% of their mean size, though those over 0.2 eV had the right sign in 93% of pairs. The only three in oxides (Ga₂O₃ and ZnO) were all about 0.4 eV too shallow (34 to 71% of their depth). HSE06's gaps of GaN and AlN are 8% too narrow, and the other hybrids' 5 to 16% too wide. Oxides' gaps may be further off.", "relaxation_energies": "Missed. 20 were too large by 0.17 eV on average (53% of the measured mean), as an offset and not a factor, and the other hybrids' were larger still. In GaN about 0.07 eV of that comes from how the measured ones are defined. Changes within a host were good to 28%, and those over 0.1 eV had the right sign in 96% of pairs. Ten phonon energies were 37% too low, largely as they leave out the ions beyond the cell.", "light": "Missed. All 16 energies were too low, by 0.45 eV on average (17%; DD-r²SCAN's missed by 12% and HISS's by 11%) and by up to 1.3 in ZnO, though changes over 0.2 eV within a host all had the right sign. Ten widths in GaN were within 11% on average, but their order was unreliable.", "cross_sections": "Missed badly. 30 of 44 got a value. The 16 that release under three times their relaxation energy were off by a median factor of 10, and by up to 10⁵. The other 14 were off by a median factor of about 6,000, and by up to 10¹⁰ or more, nearly all too low, as were all 7 at attractive centres.", "barriers": "Missed. The cross-sections' own had a value for only 11, which missed by 0.02 eV on average, or as much as their size. Of the 16 classical barriers on the curves, 8 were under 0.1 eV, and the rest were 0.12 to 2.3 eV. So a high barrier or a small cross-section here doesn't show that the real capture is slow."}, "known_error": "A random sample, of 69 levels of 25 defects, was repeated in HSE06 in a cell about twice as large, at one k-point. In gaps over 2 eV the levels moved by 0.3% of the gap on average, the relaxation energies by 1.5% of their mean and the barriers by 5% of theirs. In narrower gaps those were 1.3%, 7% and 27%, the last mostly in a few cases. Cross-sections typically moved under twofold, but at worst by over 10⁵ (in Ge). By the later, fuller set of those repeats, about one in nine distances between the minima, and one in seven Huang–Rhys factors, moved by 10% or more. Searching 26 crossings in all coordinates changed their barriers by about 20% of their mean, and lowered 5 by over 0.1 eV. In a small cell, VASP's HSE06 repeated 172 sums of the two relaxation energies to 0.3% of their mean in the wider gaps, and to 0.5% in the narrower. In one more it ended in another electronic state, and was 55% higher. A barrier that rests on an extended curve is rough. Searching 61 defects again, with three times the random moves, found a lower state at 7 of their 183 stable charges (4%).", "definitions": "Q is the mass-weighted distance along the straight line from the higher charge's minimum (x = 0) to the lower's (x = 1). A charge's relaxation energy is its energy at the other's structure above its own minimum. Its phonon energy is from the cell's curvature along Q about that minimum, and its Huang–Rhys factor counts the phonons in its relaxation. A barrier on the curves is the least classical energy at which the two states meet, with the carrier at its band's edge. Tunnelling or a crossing off the line can make a real activation energy far lower, and a repulsive centre's field adds to it. Marcus's is (released − λ)²/4λ, for the mean relaxation energy λ, where the two are within twofold. A capture is inverted if it releases more than the final charge's relaxation energy. Light's energies are vertical ones, between the level and that band's edge. They're given where they lie in the gap and both charges keep the carrier on the defect, and don't show that it glows. A width is at half height, for a Gaussian. It takes one vibration along the line for all those in the cell, and so is narrower than they would give wherever soft and stiff ones both take part. A cross-section is for direct capture by many phonons alone, into one final structure, and is the coefficient over √(3kT/m), with the density-of-states mass. It leaves out capture through excited or hydrogen-like states, other vibrations, Auger capture and light, so a real one can be far larger. The carrier is taken to be in its band, though many oxides trap holes by themselves. A host's atom between the sites, with an empty site beside it, has sometimes just swung aside by about 1 Å, with its bonds whole. A small v is a vacancy.", "notes_with_values_in_HSE06_unless_they_name_another_method": ["Some of these results are doubtful; see the notes after them."], "band_gap_eV": {"HSE06": 1.14, "DD-r²SCAN": 1.15, "HISS": 1.42, "r²SCAN": 0.77}, "level_above_valence_band_eV": {"HSE06": 0.74, "DD-r²SCAN": 0.69, "HISS": 0.93, "r²SCAN": 0.46}, "distance_between_the_minima_u½Å": {"HSE06": 3.74, "DD-r²SCAN": 3.83, "HISS": 3.65, "r²SCAN": 3.94}, "longest_move_of_an_atom_Å": {"HSE06": 0.65, "DD-r²SCAN": 0.67, "HISS": 0.64, "r²SCAN": 0.69}, "states": [{"charge": 1, "net_spin_μB": 1, "structure_in_HSE06": "One Si lies between the sites, with 10 Si at 2.42 to 3.07 Å.", "relaxation_energy_eV": {"HSE06": 0.43, "DD-r²SCAN": 0.42, "HISS": 0.45, "r²SCAN": 0.4}, "phonon_energy_meV": {"HSE06": 19, "DD-r²SCAN": 18, "HISS": 20, "r²SCAN": 18}, "Huang_Rhys_factor": {"HSE06": 23.0, "DD-r²SCAN": 23.0, "HISS": 23.0, "r²SCAN": 23.0}}, {"charge": 0, "net_spin_μB": 0, "structure_in_HSE06": "One Si lies between the sites, with 6 Si at 2.38 Å.", "relaxation_energy_eV": {"HSE06": 0.2, "DD-r²SCAN": 0.21, "HISS": 0.23, "r²SCAN": 0.19}, "phonon_energy_meV": {"HSE06": 12, "DD-r²SCAN": 12, "HISS": 13, "r²SCAN": 12}, "Huang_Rhys_factor": {"HSE06": 17.0, "DD-r²SCAN": 17.0, "HISS": 18.0, "r²SCAN": 16.0}}], "electron_capture": {"reaction": "Si_i(+1) + e⁻ → Si_i(0)", "centre": "attractive", "energy_released_eV": {"HSE06": 0.4, "DD-r²SCAN": 0.46, "HISS": 0.49, "r²SCAN": 0.32}, "barrier_rests_on_an_extended_curve_in": "HSE06, DD-r²SCAN, HISS and r²SCAN", "barrier_on_the_curves_eV": {"HSE06": 0.13, "DD-r²SCAN": 0.21, "HISS": 0.18, "r²SCAN": 0.07}, "Marcus's_barrier_eV": {"DD-r²SCAN": 0.02, "HISS": 0.02}, "emitted_light_eV": {"HSE06": 0.2, "DD-r²SCAN": 0.25, "HISS": 0.26, "r²SCAN": 0.13}, "its_width_at_0_K_eV": {"HSE06": 0.1, "DD-r²SCAN": 0.1, "HISS": 0.11, "r²SCAN": 0.08}, "absorbed_light_that_frees_the_carrier_eV": {"HSE06": 0.83, "DD-r²SCAN": 0.88, "HISS": 0.94, "r²SCAN": 0.71}, "doubts_on_the_cross_section": "A value over 1.3e-13 cm² passes what s-wave scattering allows at 300 K, so it only shows that the capture is very fast.", "direct_multiphonon_cross_section_at_300_K_cm²": {"HSE06": 2.6e-14, "DD-r²SCAN": 3.7e-15, "HISS": 6.5e-15, "r²SCAN": 1.5e-13}, "its_range_among_the_hybrids_in_decades": 0.8, "in_HSE06": {"coupling_eV_per_u½Å": 0.027, "coupling_taken_at": "Si_i(0)", "Sommerfeld_factor_at_300_K": 7.4, "coefficient_at_300_K_cm³_per_s": 5.3e-07, "cross_section_cm²": {"150 K": 9e-15, "450 K": 4.4e-14}, "its_activation_energy_near_300_K_eV": 0.04}}, "hole_capture": {"reaction": "Si_i(0) + h⁺ → Si_i(+1)", "centre": "neutral", "energy_released_eV": {"HSE06": 0.74, "DD-r²SCAN": 0.69, "HISS": 0.93, "r²SCAN": 0.46}, "barrier_rests_on_an_extended_curve_in": "HSE06, DD-r²SCAN, HISS and r²SCAN", "barrier_on_the_curves_eV": {"HSE06": 0.05, "DD-r²SCAN": 0.04, "HISS": 0.14, "r²SCAN": 0.0}, "Marcus's_barrier_eV": {"DD-r²SCAN": 0.11, "HISS": 0.25}, "emitted_light_eV": {"HSE06": 0.31, "DD-r²SCAN": 0.27, "HISS": 0.48, "r²SCAN": 0.06}, "its_width_at_0_K_eV": {"HSE06": 0.19, "DD-r²SCAN": 0.18, "HISS": 0.2}, "absorbed_light_that_frees_the_carrier_eV": {"HSE06": 0.94, "DD-r²SCAN": 0.9, "HISS": 1.16, "r²SCAN": 0.64}, "direct_multiphonon_cross_section_at_300_K_cm²": {"HSE06": 1.2e-15, "DD-r²SCAN": 1.7e-15, "HISS": 6.8e-17, "r²SCAN": 6e-15}, "its_range_among_the_hybrids_in_decades": 1.4, "in_HSE06": {"coupling_eV_per_u½Å": 0.0072, "coupling_taken_at": "Si_i(+1)", "Sommerfeld_factor_at_300_K": 1.0, "coefficient_at_300_K_cm³_per_s": 1.9e-08, "cross_section_cm²": {"150 K": 4.6e-16, "450 K": 1.5e-15}, "its_activation_energy_near_300_K_eV": 0.02}}, "agreement_between_methods": {"the_level_lies": {"in the gap's upper half": "HSE06, DD-r²SCAN, HISS and r²SCAN"}, "the_lower_barrier_on_the_curves_is": {"the hole's": "HSE06, DD-r²SCAN and r²SCAN", "neither, within 0.05 eV or both too high": "HISS"}, "the_electron's_capture_is": {"inverted": "HSE06, DD-r²SCAN, HISS and r²SCAN"}, "the_hole's_capture_is": {"inverted": "HSE06, DD-r²SCAN, HISS and r²SCAN"}, "range_of_λ_among_the_hybrids_as_percent_of_its_mean": 8}, "atoms_in_HSE06": {"orbital_that_takes_the_carrier": "By Löwdin's projections at x = 0.5 and one k-point, which can make like atoms differ, it has 31% on Si1 (mostly p), and 9% on the half of the atoms that is furthest from the defect.", "bonds_and_near_distances_that_change_most_Å_from_+1_to_0": ["Si7–Si1 2.520 → 2.380", "Si6–Si1 2.520 → 2.381", "Si5–Si1 2.518 → 2.380", "Si3–Si10 2.380 → 2.340", "Si4–Si11 2.380 → 2.340", "Si2–Si9 2.380 → 2.340"], "columns": "atom | place at x = 0, in Å from the defect's middle | move to x = 1, in Å | moments at x = 0 and 1, in μB", "nearest_atoms": ["Si1 | 0.00 0.00 0.00 | -0.38 0.38 0.38 | 0.21 0.00", "Si2 | 1.78 1.15 1.16 | -0.01 -0.05 -0.05 | 0.05 0.00", "Si3 | -1.16 1.15 -1.78 | 0.05 -0.05 0.01 | 0.05 0.00", "Si4 | -1.16 -1.78 1.16 | 0.05 0.01 -0.05 | 0.05 0.00", "Si5 | 0.27 2.49 -0.27 | 0.02 0.07 -0.02 | 0.04 0.00", "Si6 | 0.27 -0.27 2.49 | 0.02 -0.02 0.07 | 0.04 0.00", "Si7 | -2.49 -0.27 -0.27 | -0.07 -0.02 -0.02 | 0.04 0.00", "Si8 | 1.61 -1.62 -1.61 | -0.02 0.02 0.02 | 0.02 0.00", "Si9 | 3.04 -0.27 -0.27 | 0.00 -0.01 -0.01 | 0.02 0.00", "Si10 | 0.27 -0.27 -3.04 | 0.01 -0.01 0.00 | 0.02 0.00", "Si11 | 0.27 -3.05 -0.27 | 0.01 0.00 -0.01 | 0.02 0.00"]}, "curves_in_HSE06": {"columns": "x | Q in u½Å | the cell's energy in eV above its own minimum, of Si_i(+1) | of Si_i(0). Brackets mark a point that the curve leaves out, as one charge's electrons are changing their state there or before it, and a dash one that wasn't obtained.", "points": ["-1.47 | -5.52 | 2.608 | –", "-1.37 | -5.12 | 1.995 | –", "-0.91 | -3.41 | 0.598 | (1.003)", "-0.46 | -1.72 | 0.144 | (0.509)", "0.00 | 0.00 | 0.000 | 0.201", "0.17 | 0.62 | 0.015 | 0.135", "0.33 | 1.25 | 0.059 | 0.085", "0.50 | 1.87 | 0.125 | 0.048", "0.67 | 2.49 | 0.210 | 0.022", "0.83 | 3.12 | 0.312 | 0.006", "1.00 | 3.74 | 0.428 | 0.000", "1.46 | 5.46 | (0.259) | 0.063", "1.92 | 7.18 | – | 0.330", "2.38 | 8.90 | – | 0.929", "2.84 | 10.62 | – | 2.094"]}, "host_crystal": {"primitive_cell_Å": ["0.0000 2.7221 -2.7221", "-2.7221 -2.7221 0.0000", "0.0000 2.7221 2.7221"], "supercell_matrix": [[-3, -6, -3], [-3, 0, 3], [-3, 0, -3]], "nearest_image_Å": 16.3, "means_over_directions_in_HSE06": {"optical_permittivity": 11.22, "static_permittivity": 11.2}, "masses_of_one_band_and_valley_in_HSE06": {"electron": {"density_of_states": 0.32, "harmonic_mean": 0.26}, "hole": {"density_of_states": 0.57, "harmonic_mean": 0.22}}}, "notes_on_the_results": {"notes_with_values_in_HSE06_unless_they_name_another_method": ["Si_i(+1) is never the lowest charge (a negative U), by at least 0.04 eV: +2 and 0 are equal at 0.65 eV from the valence band's edge.", "This Si_i(0) lies 0.13 eV above the lowest that was found at that charge, and so is metastable. The level between the two charges' lowest states is at 0.60 eV from the valence band's edge.", "In HSE06, DD-r²SCAN, HISS and r²SCAN an atom moves by over 0.6 Å, so one straight vibration describes the change only roughly."]}, "run_times": ["HSE06 relaxation and search for lower electronic states in our DFT code, 4 runs (217 atoms): 28 to 51 s each on one H100.", "HSE06 in our DFT code: both charges' relaxations, the points of both curves, and the searches for lower electronic states (217 atoms): 337 s on one H100.", "HSE06 relaxation of the perfect supercell, and band edges in the primitive cell, in our DFT code (216 atoms): 23 s on one H200.", "HSE06 electron–phonon couplings with the band edges in our DFT code (217 atoms): 226 s on one H100.", "DD-r²SCAN in our DFT code: both charges' relaxations, the points of both curves, and the searches for lower electronic states (217 atoms): 519 s on one H100.", "DD-r²SCAN relaxation of the perfect supercell, and band edges in the primitive cell, in our DFT code (216 atoms): 19 s on one H200.", "HISS in our DFT code: both charges' relaxations, the points of both curves, and the searches for lower electronic states (217 atoms): 357 s on one H100.", "HISS relaxation of the perfect supercell, and band edges in the primitive cell, in our DFT code (216 atoms): 29 s on one H100.", "r²SCAN in our DFT code: both charges' relaxations, the points of both curves, and the searches for lower electronic states (217 atoms): 3,137 s on 32 vCPUs (AMD EPYC 9755).", "r²SCAN relaxation of the perfect supercell, and band edges in the primitive cell, in our DFT code (216 atoms): 36 s on 32 vCPUs (AMD EPYC)."]}